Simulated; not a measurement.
{"formula": "BaIn2Se4", "space_group": "Cccm", "property": "effective masses", "method": {"name": "r²SCAN+rVV10 without spin–orbit coupling or phonons, as the bare bands' conductivity masses, averaged over each edge's carriers at 300 K", "program": "The DFT code and BoltzTraP2 26.3.1", "known_error": "In our tests against HSE06 with spin–orbit coupling, r²SCAN's mean masses were 8% off for the electrons of 12 semiconductors and 13% off for the holes of nine, which were mostly too light."}, "notes": ["A carrier's mass is the harmonic mean over directions.", "The distance to the next band is the least at one k-point, among the states within 0.1 eV of the edge.", "Spin–orbit coupling on its heavy atoms can change the masses markedly.", "The remaining notes are on the crystal's structure and ground state.", "The gap in r²SCAN+rVV10 is typically 20 to 30% too narrow, by our tests."], "caution": "The crystal's structure or ground state is in some doubt; see the notes after the results.", "structure": {"cell": {"a": 6.778, "b": 11.29, "c": 11.413}, "sites": [["Ba", "4a", 0, 0, 0.25], ["In", "8l", 0.0021, 0.2672, 0], ["Se", "8k", 0.25, 0.25, 0.1742], ["Se", "8l", 0.2275, 0.9239, 0]], "relaxed_in": "r²SCAN+rVV10", "starting_structure": "a calculated one from the Open Quantum Materials Database"}, "values": {"electron_mass_mₑ": 0.36, "electron_masses_by_direction_mₑ": {"along a": 0.2, "along c": 0.49, "along b": 0.74}, "electron_density_of_states_mass_mₑ": 0.51, "effective_density_of_conduction_states_at_300_K_per_cm3": 9.1e+18, "conduction_bottom_at": "Γ", "distance_to_the_next_conduction_band_eV": 0.61, "hole_mass_mₑ": 1.2, "hole_masses_by_direction_mₑ": {"along b": 0.9, "along c": 1.3, "along a": 1.4}, "hole_density_of_states_mass_mₑ": 2.5, "effective_density_of_valence_states_at_300_K_per_cm3": 1e+20, "valence_top_at": "Γ", "distance_to_the_next_valence_band_eV": 0.0}, "ground_state": {"method": "r²SCAN+rVV10", "program": "dft", "energy_above_hull_meV_per_atom": 7, "magnetic_order": "none"}, "notes_on_the_results": {"notes": ["The remaining notes are on the crystal's structure and ground state.", "The crystal lies 7 meV per atom above another structure of this formula, one from the Materials Project in space group Fddd."]}, "run_times": {"this_property": ["r²SCAN+rVV10 single point with band energies, 6 runs (14 atoms, 24 k-points): from 11 s (bands at 32 k-points) to 48 s (bands at 256 k-points) on 16 vCPUs (AMD EPYC), summing to 3.1 min.", "r²SCAN+rVV10 single point with band energies (14 atoms, 24 k-points, bands at 1 k-point): 13 s on 4 vCPUs (AMD EPYC).", "BoltzTraP2, band interpolation and Boltzmann transport (14 atoms, 6 bands, 690 irreducible k-points): 15 s on 4 vCPUs (AMD EPYC).", "Together these used 51 vCPU-minutes."]}}